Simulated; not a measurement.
{"material": "amorphous Ta₆₉Si₂₁Pb₁₀ oxide", "nominal_atomic_percent": {"O": 69.18, "Pb": 3.08, "Si": 6.47, "Ta": 21.26}, "how_its_cells_were_made": "The learned potential PET-MAD-S 1.6 cooled 6 melts of about 102 atoms (starting temperature 4000 to 4500 K) at 89 to 99 K/ps, with its pressure corrected to DFT's, to 45% of their starting temperature, and then to 300 K in a few ps. VASP, in r²SCAN+rVV10 without spin, then relaxed each glass's atoms and volume at 0 K. Springs kept the hot anions from pairing. So fast a quench leaves more disorder than a real glass has, and the composition may really crystallise or unmix.", "cell": "Number 5 of 6. One cell's values scatter about the glass's.", "atoms_in_the_cell": {"O": 72, "Pb": 3, "Si": 7, "Ta": 22}, "structure": {"method": "A learned potential's quench, last relaxed in r²SCAN+rVV10 by our DFT code.", "cubic_cell_side_angstrom": 11.484, "positions_angstrom": {"O": [[7.98, 1.42, 1.86], [2.24, 8.83, 4.82], [2.94, 1.27, 0.59], [11.27, 1.81, 9.17], [3.73, 4.28, 11.18], [4.76, 8.52, 6.5], [5.23, 8.86, 9.39], [0.94, 5.56, 5.21], [10.18, 6.44, 6.45], [10.66, 7.24, 9.19], [7.89, 10.45, 2.6], [8.86, 5.42, 4.53], [4.88, 2.03, 10.58], [8.56, 7.87, 2.26], [6.57, 7.02, 4.92], [3.91, 2.87, 2.62], [9.49, 7.5, 11.41], [8.83, 3.12, 5.73], [10.81, 10.18, 2.96], [4.12, 1.81, 5.01], [7.81, 8.48, 7.39], [8.47, 3.02, 11.06], [7.93, 11.06, 7.22], [5.85, 4.3, 9.17], [3.49, 11.02, 3.61], [0.54, 5.23, 7.82], [4.37, 8.41, 3.26], [1.12, 4.73, 10.28], [0.97, 11.19, 8.12], [6.1, 6.76, 1.81], [4.14, 9.91, 0.76], [6.59, 1.71, 6.1], [10.04, 3.18, 1.95], [10.38, 1.05, 6.57], [0.73, 7.19, 11.36], [0.96, 2.74, 3.58], [7.03, 6.3, 10.51], [7.89, 9.56, 9.63], [3.43, 10.93, 6.4], [3.73, 4.3, 5.77], [11.14, 9.45, 10.6], [2.83, 4.3, 8.42], [2.66, 8.9, 8.41], [10.05, 10.0, 8.26], [8.5, 9.13, 4.99], [8.23, 5.48, 8.36], [6.48, 8.63, 0.24], [7.54, 3.58, 3.34], [4.51, 2.3, 7.82], [2.21, 2.34, 9.82], [3.36, 6.62, 9.81], [0.67, 2.56, 0.53], [5.19, 1.04, 1.39], [6.11, 11.02, 10.67], [6.43, 4.3, 5.5], [6.22, 3.67, 1.07], [3.01, 6.6, 7.05], [5.88, 9.93, 4.79], [6.21, 0.79, 3.68], [5.76, 6.54, 8.12], [8.64, 0.65, 4.45], [8.26, 2.12, 8.18], [1.79, 4.92, 1.42], [3.44, 7.09, 0.92], [8.4, 5.25, 1.26], [11.14, 5.27, 2.92], [9.5, 0.46, 10.17], [10.74, 7.81, 3.94], [1.29, 3.04, 6.95], [10.33, 3.99, 9.01], [3.55, 11.37, 9.65], [0.92, 0.15, 10.86]], "Pb": [[1.12, 8.84, 2.83], [5.17, 5.7, 3.89], [0.85, 1.28, 5.5]], "Si": [[6.44, 9.46, 10.3], [7.71, 0.48, 3.13], [7.95, 4.09, 4.82], [8.45, 9.8, 8.11], [10.87, 7.86, 10.69], [1.61, 1.56, 11.19], [6.78, 5.68, 9.05]], "Ta": [[2.15, 5.88, 11.32], [10.14, 5.81, 8.15], [4.45, 1.09, 3.29], [6.79, 8.6, 5.76], [8.58, 1.22, 6.31], [2.73, 10.68, 8.12], [3.91, 9.57, 5.02], [9.35, 2.3, 9.59], [4.81, 8.16, 1.48], [4.59, 2.98, 0.86], [5.18, 2.84, 6.14], [0.85, 3.45, 8.8], [2.17, 5.03, 6.55], [0.41, 3.66, 2.14], [10.65, 6.08, 4.53], [7.83, 6.9, 0.73], [4.45, 0.03, 11.34], [8.23, 3.29, 1.53], [4.14, 7.53, 8.38], [9.22, 9.27, 3.28], [4.21, 3.4, 9.36], [11.05, 11.05, 9.56]]}}, "density": {"method": "The volume that VASP's r²SCAN+rVV10 gave after the learned potential's quench.", "known_error": "It was 4% from the measured density (root mean square) in 45 oxide glasses and dense films.", "g_per_cm3": 6.52}, "thermal_conductivity": {"method": "Calculated by the harmonic theory of Allen and Feldman, in r²SCAN+rVV10 without spin, by our plane-wave PAW DFT code. That relaxed the cell's atoms again at its volume, to 0.003 eV/Å, and found its force constants by perturbation theory, at 500 eV and Γ. They were interpolated to 4×4×4 wavevectors, with the long-ranged forces of the Born charges. A mode's diffusivity sums its couplings to the others by the heat flux, and we gave that sum's delta function a Gaussian's standard deviation of 1.1 meV, which is four spacings of the lower half of the modes. The modes have Bose–Einstein statistics, and the structure is frozen at every temperature. Anharmonicity, the long free paths of sound waves, any electrons' heat and a film's interfaces are left out.", "known_error": "It usually reads low, and it failed its check on films. For about 55 bulk oxide glasses at room temperature, it gave a median 0.8 of the measured value, and 0.65 to 1.1 for eight in ten. About a quarter of those were measured as diffusivities, which we multiplied by our own heat capacities. For 19 oxide and nitride films the median was 0.8 too, but that range was 0.5 to 1.6, and it predicted the changes between one laboratory's films no better than assuming none. In–Zn and In–Ga–Zn oxides read 0.45 to 0.75, and no oxide of Hf or Zr could be checked. Other temperatures are nearly unchecked, and the cold values can be much lower still, as Si₃N₄'s was at 100 K.", "at_300_k_w_per_m_k": 0.559, "along_x_y_and_z_at_300_k_w_per_m_k": [0.574, 0.528, 0.574], "by_temperature_w_per_m_k": {"100 K": 0.301, "150 K": 0.399, "200 K": 0.467, "250 K": 0.519, "300 K": 0.559, "400 K": 0.614, "500 K": 0.648, "600 K": 0.67}}, "dielectric_response": {"method": "Perturbation theory in r²SCAN+rVV10 by our DFT code, on a shifted 2×2×2 mesh, with the ions' part from the harmonic modes at Γ. One soft mode can dominate that part in a cell.", "known_error": "These weren't themselves checked against measurements. In 356 oxide cells both constants were a median 2% above those of a method in VASP, whose static constant erred by about 25% against measured oxides. That one was 1.6 to 1.8 times too high for five of nine films with much La or Zr, and only 0.4 to 0.6 of the four highest measured constants, those of Nb₂O₅, SrTa₂O₆, LaLuO₃ and a bismuth borate.", "electronic_dielectric_constant": 3.78, "static_dielectric_constant": 13.6, "mean_born_charges_e": {"O": -2.32, "Pb": 3.03, "Si": 4.04, "Ta": 5.9}}, "run_times": ["r²SCAN+rVV10 relaxation, perturbation theory with a field and Allen–Feldman sums in our DFT code (104 atoms): 671 s on 16 vCPUs (AMD EPYC)."]}